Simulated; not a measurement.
{"formula": "NiIn2Te4", "space_group": "P1", "property": "band gap", "method": {"name": "HSE06, without phonons or spin–orbit coupling", "program": "dft", "known_error": "In our tests on 44 magnetic insulators of 3d metals, HSE06 missed the measured gap, mostly an edge of absorption, by 0.7 eV on average, and was usually too wide."}, "notes": ["Whether the gap is direct is judged in the zone of the magnetic cell, which is twice as large as the crystal's primitive cell and folds its bands.", "Spin–orbit coupling, which is left out, may narrow this gap.", "In our tests on 257 tellurides, it took 0.2 eV off the gap in the median, and up to 0.6.", "HSE06 can open a false gap in a magnetic chalcogenide, pnictide or intermetallic compound of V, Cr, Fe, Co or Ni that is really a metal, or make a real gap far too wide: in one of our tests three times the measured one.", "HSE06 with spin–orbit coupling isn't set up here for magnets.", "The remaining notes are on the crystal's structure and ground state.", "r²SCAN+rVV10 can give a metal moments that are too large, or that the real one lacks, and can choose the wrong order."], "caution": "The crystal's structure or ground state is in some doubt; see the notes after the results.", "structure": {"cell": {"a": 5.948, "b": 6.122, "c": 7.395, "alpha": 67.36, "beta": 66.56, "gamma": 89.94}, "sites": [["Ni", "1a", 0, 0, 0], ["In", "1a", 0.4732, 0.4888, 0.0056], ["In", "1a", 0.7106, 0.2287, 0.5086], ["Te", "1a", 0.0833, 0.6431, 0.2722], ["Te", "1a", 0.2992, 0.3964, 0.7336], ["Te", "1a", 0.5854, 0.0611, 0.2512], ["Te", "1a", 0.8923, 0.8633, 0.7545]], "relaxed_in": "r²SCAN+rVV10", "starting_structure": "a guess, made by putting other elements into another crystal's structure, and relaxing or resizing it with learned potentials"}, "values": {"band_gap_eV": 0.93, "gap_type": "indirect", "least_direct_gap_eV": 1.25, "band_gap_with_spin_orbit_eV": null}, "ground_state": {"method": "r²SCAN+rVV10", "program": "dft", "energy_above_hull_meV_per_atom": 70, "band_gap_eV": 0.0, "band_gap_with_spin_orbit_eV": 0.0, "magnetic_order": "antiferromagnetic", "kind_of_order_is_decided_in_this_method": false}, "notes_on_the_results": {"notes": ["The structure was relaxed as a metal's, since r²SCAN+rVV10 leaves it no gap.", "The remaining notes are on the crystal's structure and ground state.", "The crystal's relaxation began in space group I-4 with 7 atoms in the primitive cell, and didn't keep that symmetry.", "The magnetic order is undecided, since the states that were compared may fill their orbitals differently.", "The ground state's bands, in r²SCAN+rVV10, touch or overlap only slightly, and that functional can close a real gap."]}, "run_times": {"this_property": ["HSE06 single point with band energies, 2 runs (14 atoms, 40 k-points, bands at 6 k-points, spin-polarised): 78 to 98 s each on 32 vCPUs (AMD EPYC).", "PBEsol+U single point, 2 runs (14 atoms, 8 k-points, spin-polarised): 9 to 15 s each on 4 vCPUs (AMD EPYC).", "PBEsol+U search for the lowest filling of the orbitals (14 atoms, 8 k-points, spin-polarised, light settings): 22 s on 4 vCPUs (AMD EPYC).", "Together these used 97 vCPU-minutes."]}}